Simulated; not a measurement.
{"material": "amorphous Si₆₃Mg₂₇Al₁₀ oxide", "family": "silicate glasses and oxynitrides", "design": {"base": "Si", "second": "Mg", "second_percent": 27, "third": "Al", "third_percent": 10, "fourth": null, "fourth_percent": 0, "nitrogen": 0}, "nominal_atomic_percent": {"Al": 3.73, "Mg": 10.07, "O": 62.69, "Si": 23.51}, "method": "The learned potential PET-MAD-S 1.6 cooled 6 melts of about 100 atoms (starting temperature 3800 to 4300 K) at 84 to 94 K/ps, with its pressure corrected to DFT's, to 45% of their starting temperature, and then to 300 K in a few ps. r²SCAN+rVV10 then relaxed each glass's atoms and volume at 0 K. Springs kept the hot anions from pairing. So fast a quench leaves more disorder than a real glass has, and the composition may really crystallise or unmix. VASP then calculated the cells in r²SCAN+rVV10 at one k-point, without spin. A cell counts as relaxed if no force is over 0.15 eV/Å. A learned potential proposes how the ions follow a strain or a field, and directions in which it slides are pinned. That can leave one cell's modulus a fifth too high. The moduli are Voigt's averages, an upper bound. Neighbours are counted within 1.32 times the cation's usual distance to its three nearest anions, and their means are over the cations. The mean bond length averages each kind of bond's median. The formation energy is from the elements' crystals and molecules, whose runs had their own cutoff and k-meshes, with no correction. The electrons' responses are plain r²SCAN's. The spectrum is of independent electrons on a finer mesh, with the empty bands raised by HSE06's shift. Tauc's line is fitted where α is 30,000 to 200,000 per cm, and no gap is given where it ends well below the cells' lowest transitions. The index is at 633 nm, from ε∞ in a finite field, with that spectrum's dispersion.", "check_against_measurements": {"summary": "Against measurements on dense films and bulk glasses of oxides and oxynitrides, this method's mean error, and its root-mean-square error in a change, were: density 1% low and 5% (45 cases); Young's modulus 18% low and 21% (29 cases); index 1% high and 3% (34 cases); dielectric constant κ 3% low and 37% (76 cases); Tauc gap 13% low and 23% (31 cases, and 1 with no value). Over amorphous materials of all sorts, they were 1% high and 2% for 50 bond lengths, and 1% high and 13% for 53 coordination numbers. No formation energy or thermal conductivity was compared.", "properties": {"density": {"bar": "met", "least_change_taken_as_resolved": "12%"}, "Young's modulus": {"bar": "missed, with an error in a change of 21% (23% among films), against a bar of 11% and 64% for predicting no change", "least_change_taken_as_resolved": "26%"}, "refractive index": {"bar": "missed, with an error in a change of 4.1% among films, against a bar of 3.5% and 19% for predicting no change", "least_change_taken_as_resolved": "7%"}, "dielectric constant κ": {"bar": "missed, with an error in a change of 37% (45% among films), against a bar of 15% and 90% for predicting no change", "least_change_taken_as_resolved": "57%"}, "Tauc gap": {"bar": "missed, with an error in a change of 23%, against a bar of 9% and 39% for predicting no change", "least_change_taken_as_resolved": "26%"}, "mean bond length": {"bar": "missed, with an error in a change of 2.7% among films, against a bar of 2% and 22% for predicting no change", "least_change_taken_as_resolved": "4%"}, "mean coordination number": {"bar": "missed, with an error in a change of 13% (15% among films), against a bar of 10% and 69% for predicting no change", "least_change_taken_as_resolved": "17%"}}}, "density_g_per_cm3": {"mean": 2.571, "standard_error": 0.024, "cells": 6}, "youngs_modulus_gpa": {"mean": 83.137, "standard_error": 2.806, "cells": 6}, "refractive_index": {"mean": 1.544, "standard_error": 0.008, "cells": 4}, "static_dielectric_constant": {"mean": 5.526, "standard_error": 0.147, "cells": 4}, "tauc_gap_ev": {"mean": 6.468, "standard_error": 0.066, "cells": 4}, "mean_coordination": {"mean": 4.209, "standard_error": 0.02, "cells": 6}, "mean_bond_length_angstrom": {"mean": 1.757, "standard_error": 0.004, "cells": 6}, "formation_energy_ev_per_atom": {"mean": -2.988, "standard_error": 0.005, "cells": 6}, "reuss_lower_bound_on_youngs_modulus_gpa": 74.141, "neighbours": {"Al": {"O": {"number": 4.273, "median_distance_angstrom": 1.78}}, "Mg": {"O": {"number": 4.623, "median_distance_angstrom": 2.021}}, "O": {"Al": {"number": 0.249, "median_distance_angstrom": 1.78}, "Mg": {"number": 0.746, "median_distance_angstrom": 2.021}, "Si": {"number": 1.511, "median_distance_angstrom": 1.623}}, "Si": {"O": {"number": 4.021, "median_distance_angstrom": 1.623}}}, "spectrum": {"note": "Near and below the gap it includes the defect states that so fast a quench leaves.", "photon_energy_ev": [5.5, 6.0, 6.5, 7.0, 7.5, 8.0, 8.5, 9.0, 9.5], "epsilon_2": [0.001, 0.006, 0.024, 0.08, 0.178, 0.326, 0.532, 0.741, 0.878]}, "notes_on_the_results": {"remarks": ["HSE06's highest filled and lowest empty levels at Γ, which may be a defect's, lie 5.95, 5.90, 5.81, 5.45 eV apart in the cells. It puts the six levels on each side of the gap 1.14 eV further apart, on average, than r²SCAN does.", "Tauc's line is fitted to the cells' mean r²SCAN spectrum of independent electrons, raised by that much, where α is 30,000 to 200,000 cm⁻¹. α first reaches 10,000 cm⁻¹ at 6.70 eV and 100,000 cm⁻¹ at 8.30 eV.", "The cells' own indices are 1.530, 1.566, 1.546, 1.534, and those cells' mean density is 2.572 g/cm³."]}, "run_times": ["melt and quench on the learned potential PET-MAD-S 1.6 (with VASP's single points, to correct its pressure), 6 runs (99 to 102 atoms): 6,797 to 7,326 s each on 4 vCPUs (AMD EPYC).", "r²SCAN+rVV10 relaxation in VASP, 6 runs (99 to 102 atoms): 321 to 586 s each on 16 vCPUs (AMD EPYC).", "r²SCAN response to a field in VASP, 4 runs (99 to 102 atoms): 1,096 to 1,460 s each on 16 vCPUs (AMD EPYC, Intel Xeon).", "r²SCAN response to a field in VASP (again, by damped steps, as the Born charges had missed their sum rule) (99 atoms): 893 s on 16 vCPUs (Intel Xeon).", "r²SCAN+rVV10 force constants in VASP, 4 runs (99 to 102 atoms): 411 to 900 s each on 16 vCPUs (AMD EPYC).", "r²SCAN+rVV10 elastic constants in VASP, 6 runs (99 to 102 atoms): 568 to 1,027 s each on 16 vCPUs (AMD EPYC, Intel Xeon).", "HSE06 levels in VASP, 4 runs (99 to 102 atoms): 145 to 388 s each on 16 vCPUs (AMD EPYC).", "r²SCAN optical spectrum in VASP, 4 runs (99 to 102 atoms): 323 to 569 s each on 16 vCPUs (AMD EPYC, Intel Xeon)."]}